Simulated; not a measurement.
{"formula": "BaZn2V2O8", "space_group": "R-3", "property": "elastic stiffness", "method": {"name": "r²SCAN, from the stresses under strains of about 1% with the atoms relaxed, at 0 K", "program": "dft", "known_error": "In our tests of r²SCAN on semiconductors and insulators without moments, the bulk modulus was typically 6% from the measured one (167 crystals), and the shear modulus 4%, mostly too high (57)."}, "notes": ["The constants are the independent ones, in Voigt's notation, with x along a and y in the plane of a and b.", "The first three moduli are a polycrystal's, as Hill's means of Reuss's and Voigt's bounds, and they give the sound speeds and the Debye temperature. The hydrostatic bulk modulus is a single crystal's, in the limit of zero pressure. The minimum conductivity is Cahill's estimate of what vibrations alone would carry in the same solid fully disordered, at high temperature, and isn't the crystal's.", "An elastically stable crystal can still have unstable vibrations.", "The remaining notes are on the crystal's structure and ground state.", "In our tests on thirteen oxides of pentavalent V, the gap in r²SCAN was from 13% narrower than the measured one to 30% wider, and more often wider."], "values": {"bulk_modulus_GPa": 76.6, "shear_modulus_GPa": 40.3, "young_modulus_GPa": 103, "poisson_ratio": 0.28, "elastically_stable": true, "elastic_constants_GPa": {"C11": 178, "C12": 82.4, "C13": 48.2, "C33": 70.9, "C44": 42.8, "C14": -8.8, "C15": 9.2}, "density_g_per_cm3": 4.95, "hydrostatic_bulk_modulus_GPa": 66.0, "bulk_modulus_bounds_GPa": [66.0, 87.2], "shear_modulus_bounds_GPa": [37.4, 43.2], "universal_anisotropy_index": 1.1, "bulk_over_shear_modulus": 1.9, "young_moduli_along_x_y_z_GPa": [121, 121, 53.1], "linear_compressibilities_along_x_y_z_per_TPa": [1.64, 1.64, 11.9], "longitudinal_sound_speed_km_per_s": 5.13, "transverse_sound_speed_km_per_s": 2.85, "mean_sound_speed_km_per_s": 3.18, "debye_temperature_K": 404, "minimum_lattice_thermal_conductivity_W_per_m_K": 1.1}, "structure": {"cell": {"a": 5.072, "c": 22.479}, "sites": [["Ba", "3a", 0, 0, 0], ["Zn", "6c", 0, 0, 0.1724], ["V", "6c", 0, 0, 0.4236], ["O", "6c", 0, 0, 0.3498], ["O", "18f", 0.0006, 0.3482, 0.7799]], "relaxed_in": "r²SCAN", "starting_structure": "a calculated one from the Open Quantum Materials Database"}, "ground_state": {"method": "r²SCAN", "program": "dft", "energy_above_hull_meV_per_atom": 0, "magnetic_order": "none"}, "run_times": {"this_property": ["r²SCAN relaxation in a fixed cell for the elastic constants, 5 runs (13 atoms, 108 k-points): from 6 s (2 steps) to 13 s (5 steps) on 16 vCPUs, summing to 48 s."]}}